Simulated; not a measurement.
{"formula": "TlVHCl6", "space_group": "P1", "property": "magnetic ordering temperature, exchange couplings and magnons", "method": {"name": "r²SCAN+U+rVV10 (U = 1 eV on V) fit to collinear orders' energies, with a classical Monte Carlo", "program": "The DFT code and UppASD 6.0.2", "known_error": "On oxides and fluorides with a U it was mostly too low, and came within a quarter of the measured ordering temperature for 7 of 9 in our first test but only 1 of 11 in a second, where it gave 0.1 to 2 times the measured one, and it was far too high for a ferromagnetic iodide."}, "notes": ["These values belong to the calculated collinear order, which may well not be the real one, and another order would have others.", "The couplings are from the energies of collinear orders, with the relaxed crystal held. 20 runs were made, in cells of up to 36 atoms. The k-meshes have 12 to 24 points.", "The Curie–Weiss temperature is much rougher than an ordering temperature, and can have the wrong sign where couplings compete.", "A coupling's neighbours are the number of such pairs that an atom of its first site has, on average.", "With the same couplings, quantum spins S would have mean-field and Curie–Weiss temperatures (S + 1)/S times as large as these classical ones.", "With a U the couplings and magnons may still be too strong. Classical spins order too low, which can hide that in the temperature.", "The values leave out spin–orbit coupling.", "The remaining notes are on the crystal's structure and ground state.", "In our tests on five chlorides and bromides, the gap in r²SCAN with a U was up to 1.5 eV too narrow.", "r²SCAN+U+rVV10 can choose the wrong magnetic order, or give one to a crystal that really has none.", "A U can give moments to a compound with one d electron that really has none, as it does the metal SrVO₃, and VO₂, whose ions really pair."], "caution": "The crystal's structure or ground state is in some doubt; see the notes after the results.", "values": {"curie_temperature_K": 4.1, "mean_field_temperature_K": 5.4, "curie_weiss_temperature_K": 5.4, "model_keeps_the_order": true, "magnon_bandwidth_meV": 5.2, "spin_wave_stiffness_meV_Å2": 20, "exchange_stiffness_pJ_per_m": 0.04, "mean_spins_with_what_they_induce_μB": {"V": 1.0}, "chief_couplings": [{"pair": "V–V", "distance_Å": 6.21, "neighbours": 2, "J_meV": 0.12}, {"pair": "V–V", "distance_Å": 6.26, "neighbours": 2, "J_meV": 0.25}, {"pair": "V–V", "distance_Å": 6.62, "neighbours": 2, "J_meV": 0.2}, {"pair": "V–V", "distance_Å": 6.84, "neighbours": 2, "J_meV": 0.04}, {"pair": "V–V", "distance_Å": 8.05, "neighbours": 2, "J_meV": 0.01}, {"pair": "V–V", "distance_Å": 8.48, "neighbours": 2, "J_meV": 0.09}]}, "structure": {"cell": {"a": 6.255, "b": 6.207, "c": 6.623, "alpha": 90.38, "beta": 77.26, "gamma": 66.63}, "sites": [["Tl", "1a", 0, 0, 0], ["V", "1a", 0.7654, 0.62, 0.6338], ["H", "1a", 0.2572, 0.3192, 0.2843], ["Cl", "1a", 0.0642, 0.46, 0.7872], ["Cl", "1a", 0.0442, 0.6789, 0.3581], ["Cl", "1a", 0.3619, 0.0865, 0.2509], ["Cl", "1a", 0.5156, 0.5583, 0.9131], ["Cl", "1a", 0.6707, 0.4348, 0.4137], ["Cl", "1a", 0.5884, 0.9996, 0.7139]], "relaxed_in": "r²SCAN+U+rVV10 (U = 1 eV on V)", "starting_structure": "a calculated one from the Alexandria database"}, "ground_state": {"method": "r²SCAN+U+rVV10", "program": "dft", "energy_above_hull_meV_per_atom": 66, "magnetic_order": "ferromagnetic", "kind_of_order_is_decided_in_this_method": false}, "notes_on_the_results": {"notes": ["They are fitted to E = −Σ J e·e over pairs of unit vectors, so a positive J favours parallel spins. There are 7 couplings, out to 9.0 Å, which take in those of longer bonds. Of the couplings, 1 is too small to tell from none, and taken as none. The fit misses the energies by 0.00 meV per spin, where those energies span 1.3 meV per spin.", "All of one atom's couplings add up to: V +1.40 meV.", "In the model this order is stable against every small turn, so no spiral, canting or other order lies lower.", "The magnons are from linear spin-wave theory without anisotropy. Their stiffness is the geometric mean of three principal values that run from 13 to 25 meV Å².", "The remaining notes are on the crystal's structure and ground state.", "The crystal's relaxation moved far from the starting structure.", "The crystal's strongest bonds, judged by their lengths, formed layers before its relaxation, and now form a three-dimensional network.", "The magnetic order is undecided, since the lowest states are too close to rank with confidence.", "The gap depends on the order: in r²SCAN+U+rVV10 and on the same k-points, another state, with opposed spins and no net moment, has a gap that is 0.15 eV wider."]}, "run_times": {"this_property": ["r²SCAN+U+rVV10 single point, 20 runs (spin-polarised): from 12 s (18 atoms, 24 k-points) to 45 s (36 atoms, 12 k-points) on 16 vCPUs (Intel Xeon), summing to 8.2 min.", "UppASD, classical Heisenberg Monte Carlo temperature scan with the model's ground state and spin waves (1 spin and 6 couplings per cell, supercells of some thousands of spins): 19 s on 16 vCPUs (AMD EPYC).", "Together these used 2.3 vCPU-hours."]}}